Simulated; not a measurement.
{"formula": "Zr4InC2Sb", "space_group": "P-6m2", "property": "orbital make-up of the electronic states", "method": {"name": "r²SCAN, with Löwdin's projections of the states", "program": "our DFT code", "known_error": "In our tests on 61 crystals, our DFT code and VASP agreed within 0.05 eV on a centre and 1 point on a share nine times in ten, but another choice of orbitals often changes a share by 10 to 60% of itself, and typically moves a centre by 0.1 eV, or by 0.3 for an early metal's d and 0.7 for a metal's p."}, "notes": ["Our DFT code projects the states on free atoms' orbitals, made orthogonal by Löwdin's method, and our own script averages over energy, so counts and shares are approximate.", "A shell's centre is the mean energy of the middle 80% of its filled states, over all its element's atoms, and its marks are the means around their 10% and 90% points. Its count includes its share of the bonds, so a formally empty shell has one too.", "Energies are from the Fermi level, and states are counted down to −17 eV. A shell may have gaps between its marks, so its centre is a mean and needn't be a level. Weight in a distant band can pull a mark far out, and the centre too.", "Densities of states are of both spins, and are converged to about 5%, except beside narrow peaks and in dips. Those at the Fermi level are averaged over about 0.1 eV, so beside a steep edge they take in its tail.", "The rest of the states lies in shells that aren't named, such as most elements' outer s, or in no orbital, as between the atoms. Most metals' empty p shells aren't projected on, so their neighbours' counts and shares take in part of that weight.", "These states are calculated without spin–orbit coupling, which would split In 5p and Sb 5p."], "structure": {"cell": {"a": 3.4, "c": 14.556}, "sites": [["Zr", "2g", 0, 0, 0.341], ["Zr", "2h", "1/3", "2/3", 0.1719], ["In", "1a", 0, 0, 0], ["C", "2i", "2/3", "1/3", 0.2558], ["Sb", "1d", "1/3", "2/3", 0.5]], "relaxed_in": "r²SCAN", "starting_structure": "a calculated one from the Open Quantum Materials Database"}, "values": {"filled_shells": {"Zr 4d": {"electrons_per_atom": 2.9, "centre_eV": -2.65, "lower_mark_eV": null, "upper_mark_eV": -0.5}, "In 5s": {"electrons_per_atom": 1.2, "centre_eV": -5.21, "lower_mark_eV": -7.5, "upper_mark_eV": -2.3}, "In 5p": {"electrons_per_atom": 2.2, "centre_eV": -2.16, "lower_mark_eV": null, "upper_mark_eV": -0.7}, "C 2p": {"electrons_per_atom": 3.3, "centre_eV": -3.32, "lower_mark_eV": -4.5, "upper_mark_eV": -2.5}, "Sb 5s": {"electrons_per_atom": 1.6, "centre_eV": -9.97, "lower_mark_eV": -11.8, "upper_mark_eV": -6.1}, "Sb 5p": {"electrons_per_atom": 3.5, "centre_eV": -3.54, "lower_mark_eV": null, "upper_mark_eV": -1.0}}, "states_at_the_fermi_level_per_eV_per_atom": 0.34, "mean_states_per_eV_per_atom_in_ranges_from_the_fermi_level": {"−1.5 to 0 eV": 0.5, "−0.3 to 0 eV": 0.41, "0 to 0.3 eV": 0.33, "0 to 1.5 eV": 0.43}, "shares_at_the_fermi_level_percent": {"Zr 4d": 65, "Sb 5p": 20, "In 5p": 5, "C 2p": 4, "In 5s": 1, "Sb 5s": 1, "the rest": 4}, "states_at_the_fermi_level_per_eV_per_atom_of_its_element": {"Zr 4d": 0.45, "In 5s": 0.025, "In 5p": 0.14, "C 2p": 0.061, "Sb 5s": 0.017, "Sb 5p": 0.54}}, "ground_state": {"method": "r²SCAN", "program": "our DFT code", "energy_above_hull_meV_per_atom": 28, "magnetic_order": "none"}, "notes_on_the_results": {"notes": ["Part of Zr 4d lies far down, among the s bands, which pull its lower mark down to −7.5 eV, so that isn't given as a value.", "Part of In 5p lies far down, among the s bands, which pull its lower mark down to −6.1 eV, so that isn't given as a value.", "Part of Sb 5p lies far down, among the s bands, which pull its lower mark down to −6.3 eV, so that isn't given as a value.", "Within 1.5 eV of the Fermi level the density of states, per eV and atom and averaged over about 0.1 eV, is highest (0.66) at −1.35 eV. Within 1.5 eV of the Fermi level it is lowest (0.33) at +0.10 eV."]}, "run_times": {"this_property": ["Our DFT code, r²SCAN single point with density of states (8 atoms, 432 k-points, 2,420-point k-mesh for the density of states): 49 s on 4 vCPUs (AMD EPYC)."]}}